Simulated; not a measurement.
{"formula": "Sc3ZnAl3", "space_group": "Imm2", "property": "orbital make-up of the electronic states", "method": {"name": "r²SCAN, with Löwdin's projections of the states", "program": "our DFT code", "known_error": "In our tests on 61 crystals, our DFT code and VASP agreed within 0.05 eV on a centre and 1 point on a share nine times in ten, but another choice of orbitals often changes a share by 10 to 60% of itself, and typically moves a centre by 0.1 eV, or by 0.3 for an early metal's d and 0.7 for a metal's p."}, "notes": ["Our DFT code projects the states on free atoms' orbitals, made orthogonal by Löwdin's method, and our own script averages over energy, so counts and shares are approximate.", "A shell's centre is the mean energy of the middle 80% of its filled states, over all its element's atoms, and its marks are the means around their 10% and 90% points. Its count includes its share of the bonds, so a formally empty shell has one too.", "In our tests against measurement (in arXiv:1505.05245 and arXiv:2007.11150), r²SCAN put the d states of Zn and Cd 1.6 to 3.2 eV too high.", "Energies are from the Fermi level, and states are counted down to −17 eV. A shell may have gaps between its marks, so its centre is a mean and needn't be a level. Weight in a distant band can pull a mark far out, and the centre too.", "Densities of states are of both spins, and are converged to about 5%, except beside narrow peaks and in dips. Those at the Fermi level are averaged over about 0.1 eV, so beside a steep edge they take in its tail.", "The rest of the states lies in shells that aren't named, such as most elements' outer s, or in no orbital, as between the atoms. Most metals' empty p shells aren't projected on, so their neighbours' counts and shares take in part of that weight.", "The d shell of Sc is wide enough to take in part of the neighbours' states, so its weight in the filled states and at the Fermi level can be too high."], "caution": "The crystal's structure or ground state is in some doubt; see the notes after the results.", "values": {"filled_shells": {"Sc 3d": {"electrons_per_atom": 1.9, "centre_eV": -1.39, "lower_mark_eV": -4.5, "upper_mark_eV": -0.2}, "Zn 3d": {"electrons_per_atom": 9.9, "centre_eV": -7.47, "lower_mark_eV": -7.7, "upper_mark_eV": -7.2}, "Al 3p": {"electrons_per_atom": 2.6, "centre_eV": -2.58, "lower_mark_eV": -6.1, "upper_mark_eV": -0.7}}, "states_at_the_fermi_level_per_eV_per_atom": 0.61, "mean_states_per_eV_per_atom_in_ranges_from_the_fermi_level": {"−1.5 to 0 eV": 0.63, "−0.3 to 0 eV": 0.71, "0 to 0.3 eV": 0.57, "0 to 1.5 eV": 0.56}, "shares_at_the_fermi_level_percent": {"Sc 3d": 71, "Al 3p": 17, "the rest": 12}, "states_at_the_fermi_level_per_eV_per_atom_of_its_element": {"Sc 3d": 1.01, "Zn 3d": 0.017, "Al 3p": 0.24}}, "structure": {"cell": {"a": 3.279, "b": 4.355, "c": 18.683}, "sites": [["Sc", "2a", 0, 0, 0], ["Sc", "2a", 0, 0, 0.3975], ["Sc", "2b", 0, 0.5, 0.198], ["Zn", "2b", 0, 0.5, 0.6298], ["Al", "2a", 0, 0, 0.5585], ["Al", "2a", 0, 0, 0.8396], ["Al", "2b", 0, 0.5, 0.7635]], "relaxed_in": "r²SCAN", "starting_structure": "a calculated one from the Alexandria database"}, "ground_state": {"method": "r²SCAN", "program": "our DFT code", "energy_above_hull_meV_per_atom": 29, "magnetic_order": "ferromagnetic", "kind_of_order_is_decided_in_this_method": false}, "notes_on_the_results": {"notes": ["Within 1.5 eV of the Fermi level the density of states, per eV and atom and averaged over about 0.1 eV, is highest (0.76) at −0.25 eV. Within 1.5 eV of the Fermi level it is lowest (0.41) at +0.95 eV.", "The remaining notes are on the crystal's structure and ground state.", "The magnetic order is undecided, since the lowest states are too close to rank with confidence. DFT often gives a metal weak moments that the real one lacks, so this one's may not be real."]}, "run_times": {"this_property": ["Our DFT code, r²SCAN single point with density of states (7 atoms, 11×11×11 k-mesh, 20×20×20 k-mesh for the density of states, spin-polarised): 2.5 min on 16 vCPUs (AMD EPYC)."]}}